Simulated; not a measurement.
{"formula": "PbWO4", "space_group": "I4_1/a", "property": "the electronic and static permittivities, Born charges and optical vibrations at Γ", "method": {"name": "the dielectric response, starting from the crystal as relaxed in r²SCAN0", "program": "our DFT code", "run_in": "r²SCAN0", "by_quantity": ["birefringence: r²SCAN0, of the electrons alone, at long wavelengths; in size", "refractive index: r²SCAN0, of the electrons alone, at long wavelengths"], "in_general": "Perturbation theory gives the electronic permittivity and, except in most magnets, the Born charges. Where it can't take the ground state's functional, another stands in. Harmonic vibrations give the ions' part. Against measurements, r²SCAN's electronic permittivity was typically 5% off (HSE06's 2%), at worst 31% high or 66% low, and the top frequency 3%. Across 120 crystals, r²SCAN's static permittivity was typically 4% off below 20, and 21% above. Our DFT code gives the electrons' response and force constants. A repeat uses VASP. Our own scripts take slopes where runs give only forces or Berry phases, impose symmetry and sum rules, find the modes, and apply Gonze and Lee's formulas.", "caveats": ["Our DFT code calculated the response to a field and the vibrations at Γ by perturbation theory in r²SCAN0, for the relaxed crystal. The force constants come from a coarser k-mesh than usual, and are corrected by the change that r²SCAN shows between the two. The field's k-mesh was a little too coarse. So the response is corrected by two thirds of the change that r²SCAN shows from that mesh to a converged one, since HSE06's electronic permittivity changed by about that share in our tests."]}, "values": {"electronic_permittivity": 4.19, "static_permittivity": 26.2, "refractive_index": 2.046, "birefringence": 0.052, "lowest_optical_vibration_at_Γ_in_cm⁻¹": 57, "highest_vibration_at_Γ_without_the_longitudinal_shift_in_cm⁻¹": 961, "highest_vibration_at_Γ_with_the_longitudinal_shift_in_cm⁻¹": 961}, "structure": {"origin_choice": 2, "cell": {"a": 5.465, "c": 11.973}, "sites": [["Pb", "4a", 0, 0.25, 0.125], ["W", "4b", 0, 0.25, 0.625], ["O", "16f", 0.1403, 0.0193, 0.707]], "relaxed_in": "r²SCAN0", "starting_structure": "a measured one from the Crystallography Open Database"}, "notes_on_the_results": {"notes": ["Our DFT code calculated the response to a field and the vibrations at Γ by perturbation theory in r²SCAN0, for the relaxed crystal. The force constants come from a coarser k-mesh than usual, and are corrected by the change that r²SCAN shows between the two. The field's k-mesh was a little too coarse. So the response is corrected by two thirds of the change that r²SCAN shows from that mesh to a converged one, since HSE06's electronic permittivity changed by about that share in our tests. Uncorrected, its mean is 4.13.", "Electronic permittivity ε∞, with the ions held: 4.26 in the plane of a and b and 4.05 along c, with a mean of 4.19. Well below the gap and above the vibrations, the mean gives a refractive index of 2.046, and the birefringence is 0.052, with the lower index for a field along c.", "Born charges in e, as means over directions: Pb +3.82, W +5.05, O −2.22 (principal values −4.08, −1.63 and −0.95).", "Static permittivity, with the ions free and the cell held: 24.3 in the plane of a and b and 29.9 along c, with a mean of 26.2. Of the 22.0 that the ions add to the mean, 11.0 comes from the vibration at 73 cm⁻¹ (kinetic energy 44% Pb, 31% W and 25% O) and 7.56 from that at 57 cm⁻¹ (54% Pb, 35% W and 11% O). The polar vibrations' mean frequency, weighted by what each adds and taken over inverse squares, is 70 cm⁻¹.", "Optical vibrations at Γ, without the longitudinal shift, run from 57 to 961 cm⁻¹, and number 33. The lowest one's kinetic energy is 54% Pb, 35% W and 11% O, and the highest one's 100% O. With the field that a long polar wave brings, the polar vibrations reach 921 cm⁻¹ at most, so the highest frequency is still the 961 of one that isn't polar."]}, "run_times": {"this_calculation": ["Our DFT code, r²SCAN0 DFPT Γ-point phonons with their ground state (12 atoms, 3×3×3 k-mesh): 4.8 min on 16 vCPUs (AMD EPYC).", "Our DFT code, r²SCAN DFPT Γ-point phonons with their ground state, 2 runs (12 atoms): 62 s (75 k-points) and 89 s (3×3×3 k-mesh) on 16 vCPUs.", "Our DFT code, r²SCAN0 single point (12 atoms, 16 k-points): 25 s on 16 vCPUs (AMD EPYC).", "Our DFT code, r²SCAN0 DFPT permittivity and Born charges with their ground state (12 atoms, 16 k-points): 81 s on 16 vCPUs (AMD EPYC).", "Our DFT code, r²SCAN DFPT permittivity and Born charges with their ground state (12 atoms, 16 k-points): 52 s on 4 vCPUs (Intel Xeon).", "Our DFT code, r²SCAN DFPT permittivity and Born charges with their ground state (12 atoms, 75 k-points, 144-point k-mesh for the field's response in a reduced basis): 82 s on 16 vCPUs (AMD EPYC).", "Together these used 2.8 vCPU-hours."]}}